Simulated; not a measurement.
{"formula": "Li4ZnH6", "space_group": "Cc", "property": "spin–orbit splittings at the band edges", "method": {"name": "r²SCAN with spin–orbit coupling", "program": "dft", "known_error": "In our tests on 11 semiconductors with no atom heavier than tellurium, r²SCAN's split-off energies were typically 5% under the measured ones (in Carrier and Wei, arXiv:cond-mat/0403409), while its gaps are usually too narrow, and its spin splittings have had only one test against measurement (Sakano et al., arXiv:1205.3005)."}, "notes": ["The bands, and so the gap, were made self-consistent with spin–orbit coupling, with no atom moved.", "Coordinates of k are in the reciprocal axes of the conventional cell.", "The remaining notes are on the crystal's structure and ground state.", "The gap in r²SCAN is typically 20 to 30% too narrow, by our tests."], "values": {"r²SCAN_gap_without_the_coupling_eV": 4.63, "r²SCAN_gap_with_the_coupling_eV": 4.62, "valence_top_at": "near k = (0, 0.67, 0)", "conduction_bottom_at": "near k = (0.08, 0.11, −0.18)", "valence_spin_splitting_meV": 5, "conduction_spin_splitting_meV": 3}, "structure": {"cell": {"a": 9.389, "b": 5.344, "c": 9.477, "beta": 111.46}, "sites": [["Li", "4a", 0, 0.0879, 0], ["Li", "4a", 0.1371, 0.296, 0.3488], ["Li", "4a", 0.318, 0.3775, 0.685], ["Li", "4a", 0.3512, 0.1041, 0.9899], ["Zn", "4a", 0.0719, 0.2234, 0.7508], ["H", "4a", 0.124, 0.4763, 0.6856], ["H", "4a", 0.1392, 0.2541, 0.9335], ["H", "4a", 0.1474, 0.0215, 0.2049], ["H", "4a", 0.3266, 0.2428, 0.5055], ["H", "4a", 0.3881, 0.29, 0.175], ["H", "4a", 0.4525, 0.288, 0.8812]], "relaxed_in": "r²SCAN", "starting_structure": "a calculated one from the Alexandria database"}, "ground_state": {"method": "r²SCAN", "program": "dft", "energy_above_hull_meV_per_atom": 29, "magnetic_order": "none"}, "notes_on_the_results": {"notes": ["Without the coupling, neither edge is a threefold level that lies clear of the other bands, so no split-off energy is given.", "Spins at the valence edge: the band's two branches lie 5.1 meV apart. The edge is a valley away from the k-points at which time reversal makes them meet, so it has no linear coefficient.", "Spins at the conduction edge: the band's two branches lie 3.0 meV apart. The edge lies 0.178 Å⁻¹ from Γ, where time reversal makes them meet, and 29 meV lower than the band there. That is more than the splitting, so the edge has been moved by something else, and no linear coefficient describes it. Close to Γ the band's branches part by 2αk, with α of 0.05 eV Å along [0 1 0] and next to nothing across it, which doesn't count as the edge's."]}, "run_times": {"this_property": ["r²SCAN+SOC single point with band energies (22 atoms, 50 k-points, with a search for the band edges over many further k-points): 46 s on 16 vCPUs (Intel Xeon)."]}}